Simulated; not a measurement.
{"material": "amorphous Y₀.₇Nb₀.₃O₁.₈ on 4H-SiC", "family": "amorphous insulators on GaN and silicon carbide", "design": {"channel": "4H-SiC", "host": "Y", "guest": "Nb", "share": 0.3, "nitrogen": 0}, "what": "one periodic stack of partly crystallised Y₀.₇Nb₀.₃O₁.₈ and 4H-SiC(0001), with two interfaces", "formula": "Nb10Y24C120H24O73Si120", "method": "Quenched from the melt with the learned potential PET-MAD, and partly relaxed in r²SCAN with the channel's inner planes held. The barriers use this stack's line-up, HSE06 edges for the channel, and dielectric-dependent PBE0 edges for the vibrating glass. The channel is two mirrored halves, whose backs are capped with hydrogen and face each other across a gap.", "check_against_measurements": {"summary": "Barriers for holes were compared with 18 photoemission values from three groups, mostly of simple oxides on GaN. A change of insulator within one group's values was 0.63 eV off, against 1.03 eV for predicting no change, but among the metal oxides alone it was hardly better than predicting no change. Barriers for electrons failed the same check (1.6 eV off, no better than no change), and oxynitrides, the interface's own dipole and the other properties are unchecked.", "properties": {"barrier for holes": {"bar": "missed, with an error in a change of 0.63 eV, where 0.5 was allowed and predicting no change gives 1.03", "least_change_taken_as_resolved": "0.65 eV"}}, "failed": {"barrier for electrons": "an error in a change of 1.63 eV, against a bar of 0.50 and 1.60 for predicting no change"}}, "known_limit": "Against 12 measured cases on GaN and SiC, ten of this method's conduction edges were within about 0.8 eV, as often high as low. MgO's was about 3 eV too low, and that of an oxide of Al and Ti 1.5 eV too high. So a change in the barrier for electrons between insulators was no better than predicting none.", "caveats": ["By our own rule, a cell is partly crystallised if its cations' strongest Bragg peak is over half a perfect crystal's. Glassy ones have 0.15 to 0.4 of it, and some lie between.", "The hybrid's gaps of these glasses can miss those of real films by about 2 eV either way. Silica's is 9.9 eV against a measured 8.9 (Afanas'ev and Stesmans, 2000), and MgO's barriers on GaN are 2.3 eV for holes and 0.1 for electrons, against a measured 1.2 and 2.8 (Supardan and colleagues, 2019)."], "quench_ps": 13.8, "partly_crystallised": true, "strongest_bragg_peak_of_the_cations": 0.618, "barriers_ev": {"electrons": -0.427, "holes": 2.705}, "r2scan_gap_at_one_k_point_ev": 1.395, "largest_force_left_ev_angstrom": 0.106, "structure_from_learned_potential": {"lattice_angstrom": [[9.228, 5.328, 0.0], [-9.228, 5.328, 0.0], [0.0, 0.0, 44.946]], "sites_fractional": [["Si", 0.9957, 0.4966, 0.6096], ["Si", 0.1602, 0.8275, 0.6109], ["Si", 0.9989, 0.9988, 0.6108], ["Si", 0.1655, 0.3343, 0.611], ["Si", 0.334, 0.6652, 0.6089], ["Si", 0.3323, 0.169, 0.6122], ["Si", 0.4973, 0.4975, 0.6085], ["Si", 0.6731, 0.8301, 0.6103], ["Si", 0.4982, 0.9969, 0.6114], ["Si", 0.6619, 0.3275, 0.6097], ["Si", 0.8298, 0.6578, 0.6103], ["Si", 0.8286, 0.1621, 0.6099], ["C", 0.165, 0.6641, 0.596], ["C", 0.3303, 0.9987, 0.5979], ["C", 0.166, 0.1669, 0.5972], ["C", 0.3308, 0.4975, 0.5953], ["C", 0.5034, 0.8327, 0.5967], ["C", 0.4967, 0.3305, 0.5959], ["C", 0.666, 0.6623, 0.5958], ["C", 0.8339, 0.9979, 0.5956], ["C", 0.6623, 0.1618, 0.5958], ["C", 0.8301, 0.4947, 0.5953], ["C", 0.9958, 0.8297, 0.5966], ["C", 0.9984, 0.3311, 0.5964], ["Si", 0.1662, 0.6664, 0.5539], ["Si", 0.3329, 0.0002, 0.5548], ["Si", 0.1667, 0.1668, 0.5545], ["Si", 0.3324, 0.4992, 0.5536], ["Si", 0.5011, 0.8339, 0.5542], ["Si", 0.499, 0.3324, 0.5539], ["Si", 0.6667, 0.6661, 0.5538], ["Si", 0.8334, 0.9995, 0.5539], ["Si", 0.6656, 0.1655, 0.554], ["Si", 0.8328, 0.4992, 0.5537], ["Si", 0.9992, 0.8328, 0.5543], ["Si", 0.9999, 0.333, 0.5541], ["C", 0.1667, 0.5, 0.5398], ["C", 0.3333, 0.8333, 0.5398], ["C", 0.1667, 1.0, 0.5398], ["C", 0.3333, 0.3333, 0.5398], ["C", 0.5, 0.6667, 0.5398], ["C", 0.5, 0.1667, 0.5398], ["C", 0.6667, 0.5, 0.5398], ["C", 0.8333, 0.8333, 0.5398], ["C", 0.6667, 1.0, 0.5398], ["C", 0.8333, 0.3333, 0.5398], ["C", 0.0, 0.6667, 0.5398], ["C", 0.0, 0.1667, 0.5398], ["Si", 0.1667, 0.5, 0.4977], ["Si", 0.3333, 0.8333, 0.4977], ["Si", 0.1667, 1.0, 0.4977], ["Si", 0.3333, 0.3333, 0.4977], ["Si", 0.5, 0.6667, 0.4977], ["Si", 0.5, 0.1667, 0.4977], ["Si", 0.6667, 0.5, 0.4977], ["Si", 0.8333, 0.8333, 0.4977], ["Si", 0.6667, 1.0, 0.4977], ["Si", 0.8333, 0.3333, 0.4977], ["Si", 0.0, 0.6667, 0.4977], ["Si", 0.0, 0.1667, 0.4977], ["C", 0.1667, 0.6667, 0.4836], ["C", 0.3333, 0.0, 0.4836], ["C", 0.1667, 0.1667, 0.4836], ["C", 0.3333, 0.5, 0.4836], ["C", 0.5, 0.8333, 0.4836], ["C", 0.5, 0.3333, 0.4836], ["C", 0.6667, 0.6667, 0.4836], ["C", 0.8333, 0.0, 0.4836], ["C", 0.6667, 0.1667, 0.4836], ["C", 0.8333, 0.5, 0.4836], ["C", 0.0, 0.8333, 0.4836], ["C", 0.0, 0.3333, 0.4836], ["Si", 0.1667, 0.6667, 0.4416], ["Si", 0.3333, 0.0, 0.4416], ["Si", 0.1667, 0.1667, 0.4416], ["Si", 0.3333, 0.5, 0.4416], ["Si", 0.5, 0.8333, 0.4416], ["Si", 0.5, 0.3333, 0.4416], ["Si", 0.6667, 0.6667, 0.4416], ["Si", 0.8333, 0.0, 0.4416], ["Si", 0.6667, 0.1667, 0.4416], ["Si", 0.8333, 0.5, 0.4416], ["Si", 0.0, 0.8333, 0.4416], ["Si", 0.0, 0.3333, 0.4416], ["C", 1.0, 0.5, 0.4278], ["C", 0.1667, 0.8333, 0.4278], ["C", 0.0, 0.0, 0.4278], ["C", 0.1667, 0.3333, 0.4278], ["C", 0.3333, 0.6667, 0.4278], ["C", 0.3333, 0.1667, 0.4278], ["C", 0.5, 0.5, 0.4278], ["C", 0.6667, 0.8333, 0.4278], ["C", 0.5, 1.0, 0.4278], ["C", 0.6667, 0.3333, 0.4278], ["C", 0.8333, 0.6667, 0.4278], ["C", 0.8333, 0.1667, 0.4278], ["Si", 1.0, 0.5, 0.3856], ["Si", 0.1667, 0.8333, 0.3856], ["Si", 0.0, 0.0, 0.3856], ["Si", 0.1667, 0.3333, 0.3856], ["Si", 0.3333, 0.6667, 0.3856], ["Si", 0.3333, 0.1667, 0.3856], ["Si", 0.5, 0.5, 0.3856], ["Si", 0.6667, 0.8333, 0.3856], ["Si", 0.5, 1.0, 0.3856], ["Si", 0.6667, 0.3333, 0.3856], ["Si", 0.8333, 0.6667, 0.3856], ["Si", 0.8333, 0.1667, 0.3856], ["C", 0.1667, 0.6667, 0.3716], ["C", 0.3333, 0.0, 0.3716], ["C", 0.1667, 0.1667, 0.3716], ["C", 0.3333, 0.5, 0.3716], ["C", 0.5, 0.8333, 0.3716], ["C", 0.5, 0.3333, 0.3716], ["C", 0.6667, 0.6667, 0.3716], ["C", 0.8333, 0.0, 0.3716], ["C", 0.6667, 0.1667, 0.3716], ["C", 0.8333, 0.5, 0.3716], ["C", 0.0, 0.8333, 0.3716], ["C", 0.0, 0.3333, 0.3716], ["H", 0.1667, 0.6667, 0.3478], ["H", 0.3333, 0.0, 0.3478], ["H", 0.1667, 0.1667, 0.3478], ["H", 0.3333, 0.5, 0.3478], ["H", 0.5, 0.8333, 0.3478], ["H", 0.5, 0.3333, 0.3478], ["H", 0.6667, 0.6667, 0.3478], ["H", 0.8333, 0.0, 0.3478], ["H", 0.6667, 0.1667, 0.3478], ["H", 0.8333, 0.5, 0.3478], ["H", 0.0, 0.8333, 0.3478], ["H", 0.0, 0.3333, 0.3478], ["Si", 0.0012, 0.5099, 0.9996], ["Si", 0.1772, 0.8388, 0.9985], ["Si", 0.0046, 0.0021, 0.9992], ["Si", 0.1666, 0.3361, 0.9989], ["Si", 0.3337, 0.6642, 0.0002], ["Si", 0.3363, 0.1734, 0.9973], ["Si", 0.5056, 0.5083, 0.9995], ["Si", 0.6663, 0.8382, 0.0015], ["Si", 0.5044, 0.0085, 0.9993], ["Si", 0.6718, 0.3428, 0.998], ["Si", 0.834, 0.6735, 0.0004], ["Si", 0.833, 0.1724, 0.0001], ["C", 0.1695, 0.6705, 0.0138], ["C", 0.3375, 0.0078, 0.0131], ["C", 0.1688, 0.1702, 0.0131], ["C", 0.3348, 0.4991, 0.014], ["C", 0.4994, 0.8378, 0.0139], ["C", 0.5029, 0.3385, 0.0123], ["C", 0.6689, 0.6728, 0.0147], ["C", 0.8369, 0.0052, 0.0133], ["C", 0.6688, 0.1742, 0.0138], ["C", 0.8343, 0.5066, 0.0139], ["C", 0.0056, 0.8363, 0.0129], ["C", 0.0013, 0.3399, 0.0128], ["Si", 0.167, 0.6674, 0.0558], ["Si", 0.334, 0.0016, 0.0553], ["Si", 0.1675, 0.1673, 0.0554], ["Si", 0.3334, 0.4993, 0.0558], ["Si", 0.4995, 0.8342, 0.0559], ["Si", 0.5002, 0.3337, 0.0551], ["Si", 0.6668, 0.6673, 0.0564], ["Si", 0.8342, 0.0011, 0.0558], ["Si", 0.6667, 0.1681, 0.0557], ["Si", 0.8332, 0.5009, 0.0559], ["Si", 0.0014, 0.8338, 0.0555], ["Si", 0.0004, 0.3348, 0.0555], ["C", 0.1667, 0.5, 0.0699], ["C", 0.3333, 0.8333, 0.0699], ["C", 0.1667, 1.0, 0.0699], ["C", 0.3333, 0.3333, 0.0699], ["C", 0.5, 0.6667, 0.0699], ["C", 0.5, 0.1667, 0.0699], ["C", 0.6667, 0.5, 0.0699], ["C", 0.8333, 0.8333, 0.0699], ["C", 0.6667, 1.0, 0.0699], ["C", 0.8333, 0.3333, 0.0699], ["C", 0.0, 0.6667, 0.0699], ["C", 0.0, 0.1667, 0.0699], ["Si", 0.1667, 0.5, 0.112], ["Si", 0.3333, 0.8333, 0.112], ["Si", 0.1667, 1.0, 0.112], ["Si", 0.3333, 0.3333, 0.112], ["Si", 0.5, 0.6667, 0.112], ["Si", 0.5, 0.1667, 0.112], ["Si", 0.6667, 0.5, 0.112], ["Si", 0.8333, 0.8333, 0.112], ["Si", 0.6667, 1.0, 0.112], ["Si", 0.8333, 0.3333, 0.112], ["Si", 0.0, 0.6667, 0.112], ["Si", 0.0, 0.1667, 0.112], ["C", 0.1667, 0.6667, 0.1261], ["C", 0.3333, 0.0, 0.1261], ["C", 0.1667, 0.1667, 0.1261], ["C", 0.3333, 0.5, 0.1261], ["C", 0.5, 0.8333, 0.1261], ["C", 0.5, 0.3333, 0.1261], ["C", 0.6667, 0.6667, 0.1261], ["C", 0.8333, 0.0, 0.1261], ["C", 0.6667, 0.1667, 0.1261], ["C", 0.8333, 0.5, 0.1261], ["C", 0.0, 0.8333, 0.1261], ["C", 0.0, 0.3333, 0.1261], ["Si", 0.1667, 0.6667, 0.1681], ["Si", 0.3333, 0.0, 0.1681], ["Si", 0.1667, 0.1667, 0.1681], ["Si", 0.3333, 0.5, 0.1681], ["Si", 0.5, 0.8333, 0.1681], ["Si", 0.5, 0.3333, 0.1681], ["Si", 0.6667, 0.6667, 0.1681], ["Si", 0.8333, 0.0, 0.1681], ["Si", 0.6667, 0.1667, 0.1681], ["Si", 0.8333, 0.5, 0.1681], ["Si", 0.0, 0.8333, 0.1681], ["Si", 0.0, 0.3333, 0.1681], ["C", 1.0, 0.5, 0.1819], ["C", 0.1667, 0.8333, 0.1819], ["C", 0.0, 0.0, 0.1819], ["C", 0.1667, 0.3333, 0.1819], ["C", 0.3333, 0.6667, 0.1819], ["C", 0.3333, 0.1667, 0.1819], ["C", 0.5, 0.5, 0.1819], ["C", 0.6667, 0.8333, 0.1819], ["C", 0.5, 1.0, 0.1819], ["C", 0.6667, 0.3333, 0.1819], ["C", 0.8333, 0.6667, 0.1819], ["C", 0.8333, 0.1667, 0.1819], ["Si", 1.0, 0.5, 0.2241], ["Si", 0.1667, 0.8333, 0.2241], ["Si", 0.0, 0.0, 0.2241], ["Si", 0.1667, 0.3333, 0.2241], ["Si", 0.3333, 0.6667, 0.2241], ["Si", 0.3333, 0.1667, 0.2241], ["Si", 0.5, 0.5, 0.2241], ["Si", 0.6667, 0.8333, 0.2241], ["Si", 0.5, 1.0, 0.2241], ["Si", 0.6667, 0.3333, 0.2241], ["Si", 0.8333, 0.6667, 0.2241], ["Si", 0.8333, 0.1667, 0.2241], ["C", 0.1667, 0.6667, 0.2381], ["C", 0.3333, 0.0, 0.2381], ["C", 0.1667, 0.1667, 0.2381], ["C", 0.3333, 0.5, 0.2381], ["C", 0.5, 0.8333, 0.2381], ["C", 0.5, 0.3333, 0.2381], ["C", 0.6667, 0.6667, 0.2381], ["C", 0.8333, 0.0, 0.2381], ["C", 0.6667, 0.1667, 0.2381], ["C", 0.8333, 0.5, 0.2381], ["C", 0.0, 0.8333, 0.2381], ["C", 0.0, 0.3333, 0.2381], ["H", 0.1667, 0.6667, 0.2619], ["H", 0.3333, 0.0, 0.2619], ["H", 0.1667, 0.1667, 0.2619], ["H", 0.3333, 0.5, 0.2619], ["H", 0.5, 0.8333, 0.2619], ["H", 0.5, 0.3333, 0.2619], ["H", 0.6667, 0.6667, 0.2619], ["H", 0.8333, 0.0, 0.2619], ["H", 0.6667, 0.1667, 0.2619], ["H", 0.8333, 0.5, 0.2619], ["H", 0.0, 0.8333, 0.2619], ["H", 0.0, 0.3333, 0.2619], ["O", 0.0124, 0.7362, 0.9128], ["O", 0.142, 0.3075, 0.8168], ["Y", 0.8753, 0.8166, 0.6782], ["O", 0.3673, 0.5624, 0.8177], ["Y", 0.643, 0.5116, 0.7423], ["O", 0.5837, 0.7714, 0.8463], ["O", 0.6892, 0.3585, 0.9616], ["O", 0.3312, 0.5076, 0.6978], ["O", 0.1021, 0.9299, 0.7086], ["O", 0.5735, 0.7663, 0.7205], ["O", 0.0703, 0.6516, 0.8032], ["Y", 0.9475, 0.354, 0.7472], ["O", 0.3599, 0.2674, 0.8194], ["O", 0.931, 0.3237, 0.7001], ["Y", 0.4835, 0.0476, 0.8615], ["O", 0.1645, 0.1793, 0.9108], ["O", 0.825, 0.6417, 0.6468], ["Y", 0.3603, 0.6235, 0.8675], ["O", 0.4824, 0.49, 0.6453], ["Y", 0.1211, 0.7492, 0.8676], ["O", 0.1583, 0.3274, 0.9621], ["O", 0.5282, 0.3993, 0.6997], ["Nb", 0.7045, 0.9508, 0.7404], ["O", 0.1817, 0.4822, 0.7712], ["O", 0.489, 0.5451, 0.7724], ["O", 0.3343, 0.1818, 0.6497], ["Y", 0.3039, 0.973, 0.6761], ["O", 0.9155, 0.3584, 0.8041], ["O", 0.8479, 0.6311, 0.7717], ["Y", 0.7677, 0.9829, 0.8698], ["O", 0.3212, 0.7818, 0.6971], ["Nb", 0.5837, 0.7053, 0.8069], ["Y", 0.9698, 0.1441, 0.9338], ["Nb", 0.1032, 0.4897, 0.8104], ["O", 0.5822, 0.8328, 0.7765], ["O", 0.8442, 0.4213, 0.9078], ["Y", 0.993, 0.0567, 0.7993], ["O", 0.3842, 0.4217, 0.8807], ["Y", 0.6808, 0.1901, 0.9302], ["Y", 0.2063, 0.1868, 0.8629], ["O", 0.4861, 0.085, 0.789], ["Y", 0.3997, 0.8167, 0.9339], ["O", 0.1995, 0.2131, 0.7028], ["O", 0.1093, 0.5085, 0.8531], ["Nb", 0.3165, 0.3699, 0.7926], ["O", 0.3324, 0.1808, 0.9602], ["O", 0.6103, 0.0505, 0.7308], ["Y", 0.8038, 0.4494, 0.6766], ["Y", 0.5174, 0.8177, 0.6738], ["Nb", 0.3724, 0.376, 0.6776], ["O", 0.8684, 0.5777, 0.8488], ["O", 0.2648, 0.7148, 0.8961], ["Y", 0.8399, 0.3278, 0.8606], ["O", 0.9903, 0.5325, 0.9633], ["O", 0.8245, 0.1554, 0.6455], ["O", 0.5193, 0.5257, 0.963], ["Y", 0.3451, 0.3773, 0.9333], ["O", 0.7049, 0.5757, 0.9124], ["O", 0.1726, 0.2255, 0.7645], ["Y", 0.0442, 0.7419, 0.7399], ["O", 0.0806, 0.5696, 0.7255], ["O", 0.5155, 0.019, 0.9629], ["O", 0.5104, 0.6846, 0.9121], ["O", 0.5518, 0.9943, 0.9017], ["Y", 0.9767, 0.1714, 0.6767], ["O", 0.6094, 0.2842, 0.8711], ["Y", 0.6165, 0.4819, 0.8673], ["O", 0.1706, 0.343, 0.6485], ["O", 0.7121, 0.338, 0.7469], ["O", 0.2486, 0.006, 0.8803], ["O", 0.6884, 0.8205, 0.6468], ["Nb", 0.8821, 0.5688, 0.9336], ["O", 0.8312, 0.9764, 0.707], ["O", 0.6548, 0.3221, 0.6455], ["O", 0.8566, 0.1849, 0.8981], ["Nb", 0.6778, 0.724, 0.9327], ["O", 0.7017, 0.1097, 0.845], ["Nb", 0.2187, 0.1107, 0.7357], ["O", 0.6605, 0.8329, 0.9649], ["O", 0.8264, 0.1732, 0.9636], ["O", 0.9967, 0.0012, 0.6475], ["O", 0.8301, 0.6323, 0.7099], ["O", 0.8213, 0.6774, 0.9633], ["Y", 0.1662, 0.9806, 0.93], ["O", 0.4262, 0.2747, 0.7571], ["O", 0.6569, 0.5748, 0.8206], ["O", 0.9884, 0.4969, 0.6464], ["Y", 0.1629, 0.5553, 0.6786], ["O", 0.3397, 0.6633, 0.6451], ["O", 0.2025, 0.8492, 0.9623], ["Y", 0.2552, 0.8953, 0.7993], ["O", 0.8142, 0.8921, 0.9129], ["O", 0.8029, 0.8257, 0.8033], ["Nb", 0.5308, 0.1648, 0.7526], ["O", 0.9794, 0.0661, 0.8485], ["O", 0.4873, 0.9836, 0.6483], ["Nb", 0.8804, 0.6848, 0.8128], ["O", 0.3246, 0.8384, 0.8395], ["O", 0.2701, 0.8111, 0.7588], ["O", 0.1474, 0.8177, 0.6472], ["O", 0.8613, 0.092, 0.7642], ["O", 0.1181, 0.9659, 0.7672], ["O", 0.377, 0.0804, 0.7221], ["Y", 0.3405, 0.6739, 0.7414], ["O", 0.0477, 0.8602, 0.825], ["O", 0.3296, 0.6473, 0.9648], ["O", 0.0109, 0.9982, 0.9626]]}, "structure_after_r2scan": {"lattice_angstrom": [[9.228, 5.328, 0.0], [-9.228, 5.328, 0.0], [0.0, 0.0, 44.946]], "sites_fractional": [["Si", 0.9955, 0.4956, 0.6095], ["Si", 0.159, 0.8267, 0.6108], ["Si", 0.998, 0.9972, 0.6104], ["Si", 0.1646, 0.3323, 0.6109], ["Si", 0.333, 0.6635, 0.6088], ["Si", 0.3319, 0.1678, 0.612], ["Si", 0.4964, 0.4962, 0.6084], ["Si", 0.6723, 0.829, 0.6102], ["Si", 0.4977, 0.9955, 0.6113], ["Si", 0.6613, 0.3262, 0.6095], ["Si", 0.8287, 0.6562, 0.61], ["Si", 0.8285, 0.1614, 0.6098], ["C", 0.1645, 0.6636, 0.5962], ["C", 0.3299, 0.9977, 0.5981], ["C", 0.1654, 0.1654, 0.5972], ["C", 0.3301, 0.4963, 0.5954], ["C", 0.5023, 0.8312, 0.5968], ["C", 0.4964, 0.3297, 0.5958], ["C", 0.6649, 0.661, 0.5958], ["C", 0.8331, 0.9972, 0.5957], ["C", 0.662, 0.1607, 0.5959], ["C", 0.8298, 0.4936, 0.5953], ["C", 0.9948, 0.8285, 0.5965], ["C", 0.998, 0.3302, 0.5964], ["Si", 0.1661, 0.6662, 0.554], ["Si", 0.3328, 0.0001, 0.5547], ["Si", 0.1665, 0.1666, 0.5544], ["Si", 0.3322, 0.4989, 0.5536], ["Si", 0.5011, 0.8336, 0.5542], ["Si", 0.499, 0.3323, 0.5538], ["Si", 0.6665, 0.6658, 0.5537], ["Si", 0.8332, 0.9994, 0.5539], ["Si", 0.6655, 0.1652, 0.554], ["Si", 0.8327, 0.4989, 0.5536], ["Si", 0.9989, 0.8324, 0.5541], ["Si", 0.9999, 0.3328, 0.5541], ["C", 0.1667, 0.5, 0.5398], ["C", 0.3333, 0.8333, 0.5398], ["C", 0.1667, 1.0, 0.5398], ["C", 0.3333, 0.3333, 0.5398], ["C", 0.5, 0.6667, 0.5398], ["C", 0.5, 0.1667, 0.5398], ["C", 0.6667, 0.5, 0.5398], ["C", 0.8333, 0.8333, 0.5398], ["C", 0.6667, 1.0, 0.5398], ["C", 0.8333, 0.3333, 0.5398], ["C", 0.0, 0.6667, 0.5398], ["C", 0.0, 0.1667, 0.5398], ["Si", 0.1667, 0.5, 0.4977], ["Si", 0.3333, 0.8333, 0.4977], ["Si", 0.1667, 1.0, 0.4977], ["Si", 0.3333, 0.3333, 0.4977], ["Si", 0.5, 0.6667, 0.4977], ["Si", 0.5, 0.1667, 0.4977], ["Si", 0.6667, 0.5, 0.4977], ["Si", 0.8333, 0.8333, 0.4977], ["Si", 0.6667, 1.0, 0.4977], ["Si", 0.8333, 0.3333, 0.4977], ["Si", 0.0, 0.6667, 0.4977], ["Si", 0.0, 0.1667, 0.4977], ["C", 0.1667, 0.6667, 0.4836], ["C", 0.3333, 0.0, 0.4836], ["C", 0.1667, 0.1667, 0.4836], ["C", 0.3333, 0.5, 0.4836], ["C", 0.5, 0.8333, 0.4836], ["C", 0.5, 0.3333, 0.4836], ["C", 0.6667, 0.6667, 0.4836], ["C", 0.8333, 0.0, 0.4836], ["C", 0.6667, 0.1667, 0.4836], ["C", 0.8333, 0.5, 0.4836], ["C", 0.0, 0.8333, 0.4836], ["C", 0.0, 0.3333, 0.4836], ["Si", 0.1667, 0.6667, 0.4416], ["Si", 0.3333, 0.0, 0.4416], ["Si", 0.1667, 0.1667, 0.4416], ["Si", 0.3333, 0.5, 0.4416], ["Si", 0.5, 0.8333, 0.4416], ["Si", 0.5, 0.3333, 0.4416], ["Si", 0.6667, 0.6667, 0.4416], ["Si", 0.8333, 0.0, 0.4416], ["Si", 0.6667, 0.1667, 0.4416], ["Si", 0.8333, 0.5, 0.4416], ["Si", 0.0, 0.8333, 0.4416], ["Si", 0.0, 0.3333, 0.4416], ["C", 1.0, 0.5, 0.4278], ["C", 0.1667, 0.8333, 0.4278], ["C", 0.0, 0.0, 0.4278], ["C", 0.1667, 0.3333, 0.4278], ["C", 0.3333, 0.6667, 0.4278], ["C", 0.3333, 0.1667, 0.4278], ["C", 0.5, 0.5, 0.4278], ["C", 0.6667, 0.8333, 0.4278], ["C", 0.5, 1.0, 0.4278], ["C", 0.6667, 0.3333, 0.4278], ["C", 0.8333, 0.6667, 0.4278], ["C", 0.8333, 0.1667, 0.4278], ["Si", 1.0, 0.5, 0.3856], ["Si", 0.1667, 0.8333, 0.3856], ["Si", 0.0, 0.0, 0.3856], ["Si", 0.1667, 0.3333, 0.3856], ["Si", 0.3333, 0.6667, 0.3856], ["Si", 0.3333, 0.1667, 0.3856], ["Si", 0.5, 0.5, 0.3856], ["Si", 0.6667, 0.8333, 0.3856], ["Si", 0.5, 1.0, 0.3856], ["Si", 0.6667, 0.3333, 0.3856], ["Si", 0.8333, 0.6667, 0.3856], ["Si", 0.8333, 0.1667, 0.3856], ["C", 0.1667, 0.6667, 0.3716], ["C", 0.3333, 0.0, 0.3716], ["C", 0.1667, 0.1667, 0.3716], ["C", 0.3333, 0.5, 0.3716], ["C", 0.5, 0.8333, 0.3716], ["C", 0.5, 0.3333, 0.3716], ["C", 0.6667, 0.6667, 0.3716], ["C", 0.8333, 0.0, 0.3716], ["C", 0.6667, 0.1667, 0.3716], ["C", 0.8333, 0.5, 0.3716], ["C", 0.0, 0.8333, 0.3716], ["C", 0.0, 0.3333, 0.3716], ["H", 0.1667, 0.6667, 0.3478], ["H", 0.3333, 0.0, 0.3478], ["H", 0.1667, 0.1667, 0.3478], ["H", 0.3333, 0.5, 0.3478], ["H", 0.5, 0.8333, 0.3478], ["H", 0.5, 0.3333, 0.3478], ["H", 0.6667, 0.6667, 0.3478], ["H", 0.8333, 0.0, 0.3478], ["H", 0.6667, 0.1667, 0.3478], ["H", 0.8333, 0.5, 0.3478], ["H", 0.0, 0.8333, 0.3478], ["H", 0.0, 0.3333, 0.3478], ["Si", 0.0014, 0.5092, 0.0001], ["Si", 0.1769, 0.8377, 0.9988], ["Si", 0.0041, 0.0009, 0.9996], ["Si", 0.1662, 0.3352, 0.9991], ["Si", 0.333, 0.6631, 0.0004], ["Si", 0.3359, 0.1721, 0.9976], ["Si", 0.5051, 0.5071, 0.9997], ["Si", 0.6661, 0.837, 0.0015], ["Si", 0.504, 0.0075, 0.9992], ["Si", 0.6719, 0.3417, 0.998], ["Si", 0.8334, 0.6725, 0.0007], ["Si", 0.8325, 0.1713, 0.0001], ["C", 0.1697, 0.6699, 0.014], ["C", 0.3374, 0.007, 0.0131], ["C", 0.1684, 0.1694, 0.0131], ["C", 0.3345, 0.4984, 0.014], ["C", 0.4994, 0.837, 0.0137], ["C", 0.503, 0.3376, 0.0122], ["C", 0.6685, 0.6719, 0.0148], ["C", 0.8364, 0.0041, 0.0132], ["C", 0.6686, 0.1731, 0.0136], ["C", 0.834, 0.5057, 0.014], ["C", 0.0052, 0.8353, 0.013], ["C", 0.001, 0.339, 0.0127], ["Si", 0.167, 0.6673, 0.0559], ["Si", 0.334, 0.0015, 0.0554], ["Si", 0.1674, 0.1672, 0.0554], ["Si", 0.3333, 0.499, 0.0559], ["Si", 0.4995, 0.834, 0.0558], ["Si", 0.5002, 0.3335, 0.0551], ["Si", 0.6666, 0.6671, 0.0564], ["Si", 0.8341, 0.0008, 0.0558], ["Si", 0.6666, 0.168, 0.0557], ["Si", 0.8331, 0.5007, 0.0559], ["Si", 0.0013, 0.8335, 0.0556], ["Si", 0.0003, 0.3346, 0.0555], ["C", 0.1667, 0.5, 0.0699], ["C", 0.3333, 0.8333, 0.0699], ["C", 0.1667, 1.0, 0.0699], ["C", 0.3333, 0.3333, 0.0699], ["C", 0.5, 0.6667, 0.0699], ["C", 0.5, 0.1667, 0.0699], ["C", 0.6667, 0.5, 0.0699], ["C", 0.8333, 0.8333, 0.0699], ["C", 0.6667, 1.0, 0.0699], ["C", 0.8333, 0.3333, 0.0699], ["C", 0.0, 0.6667, 0.0699], ["C", 0.0, 0.1667, 0.0699], ["Si", 0.1667, 0.5, 0.112], ["Si", 0.3333, 0.8333, 0.112], ["Si", 0.1667, 1.0, 0.112], ["Si", 0.3333, 0.3333, 0.112], ["Si", 0.5, 0.6667, 0.112], ["Si", 0.5, 0.1667, 0.112], ["Si", 0.6667, 0.5, 0.112], ["Si", 0.8333, 0.8333, 0.112], ["Si", 0.6667, 1.0, 0.112], ["Si", 0.8333, 0.3333, 0.112], ["Si", 0.0, 0.6667, 0.112], ["Si", 0.0, 0.1667, 0.112], ["C", 0.1667, 0.6667, 0.1261], ["C", 0.3333, 0.0, 0.1261], ["C", 0.1667, 0.1667, 0.1261], ["C", 0.3333, 0.5, 0.1261], ["C", 0.5, 0.8333, 0.1261], ["C", 0.5, 0.3333, 0.1261], ["C", 0.6667, 0.6667, 0.1261], ["C", 0.8333, 0.0, 0.1261], ["C", 0.6667, 0.1667, 0.1261], ["C", 0.8333, 0.5, 0.1261], ["C", 0.0, 0.8333, 0.1261], ["C", 0.0, 0.3333, 0.1261], ["Si", 0.1667, 0.6667, 0.1681], ["Si", 0.3333, 0.0, 0.1681], ["Si", 0.1667, 0.1667, 0.1681], ["Si", 0.3333, 0.5, 0.1681], ["Si", 0.5, 0.8333, 0.1681], ["Si", 0.5, 0.3333, 0.1681], ["Si", 0.6667, 0.6667, 0.1681], ["Si", 0.8333, 0.0, 0.1681], ["Si", 0.6667, 0.1667, 0.1681], ["Si", 0.8333, 0.5, 0.1681], ["Si", 0.0, 0.8333, 0.1681], ["Si", 0.0, 0.3333, 0.1681], ["C", 1.0, 0.5, 0.1819], ["C", 0.1667, 0.8333, 0.1819], ["C", 0.0, 0.0, 0.1819], ["C", 0.1667, 0.3333, 0.1819], ["C", 0.3333, 0.6667, 0.1819], ["C", 0.3333, 0.1667, 0.1819], ["C", 0.5, 0.5, 0.1819], ["C", 0.6667, 0.8333, 0.1819], ["C", 0.5, 1.0, 0.1819], ["C", 0.6667, 0.3333, 0.1819], ["C", 0.8333, 0.6667, 0.1819], ["C", 0.8333, 0.1667, 0.1819], ["Si", 1.0, 0.5, 0.2241], ["Si", 0.1667, 0.8333, 0.2241], ["Si", 0.0, 0.0, 0.2241], ["Si", 0.1667, 0.3333, 0.2241], ["Si", 0.3333, 0.6667, 0.2241], ["Si", 0.3333, 0.1667, 0.2241], ["Si", 0.5, 0.5, 0.2241], ["Si", 0.6667, 0.8333, 0.2241], ["Si", 0.5, 1.0, 0.2241], ["Si", 0.6667, 0.3333, 0.2241], ["Si", 0.8333, 0.6667, 0.2241], ["Si", 0.8333, 0.1667, 0.2241], ["C", 0.1667, 0.6667, 0.2381], ["C", 0.3333, 0.0, 0.2381], ["C", 0.1667, 0.1667, 0.2381], ["C", 0.3333, 0.5, 0.2381], ["C", 0.5, 0.8333, 0.2381], ["C", 0.5, 0.3333, 0.2381], ["C", 0.6667, 0.6667, 0.2381], ["C", 0.8333, 0.0, 0.2381], ["C", 0.6667, 0.1667, 0.2381], ["C", 0.8333, 0.5, 0.2381], ["C", 0.0, 0.8333, 0.2381], ["C", 0.0, 0.3333, 0.2381], ["H", 0.1667, 0.6667, 0.2619], ["H", 0.3333, 0.0, 0.2619], ["H", 0.1667, 0.1667, 0.2619], ["H", 0.3333, 0.5, 0.2619], ["H", 0.5, 0.8333, 0.2619], ["H", 0.5, 0.3333, 0.2619], ["H", 0.6667, 0.6667, 0.2619], ["H", 0.8333, 0.0, 0.2619], ["H", 0.6667, 0.1667, 0.2619], ["H", 0.8333, 0.5, 0.2619], ["H", 0.0, 0.8333, 0.2619], ["H", 0.0, 0.3333, 0.2619], ["O", 0.0101, 0.7322, 0.9135], ["O", 0.1476, 0.2949, 0.8173], ["Y", 0.8801, 0.8123, 0.6774], ["O", 0.3701, 0.5503, 0.8182], ["Y", 0.6473, 0.5021, 0.7424], ["O", 0.5857, 0.7647, 0.8461], ["O", 0.6914, 0.3575, 0.9614], ["O", 0.3278, 0.4959, 0.6981], ["O", 0.1014, 0.9222, 0.709], ["O", 0.569, 0.7594, 0.7204], ["O", 0.0734, 0.6398, 0.804], ["Y", 0.9483, 0.345, 0.7475], ["O", 0.3676, 0.2582, 0.82], ["O", 0.9344, 0.3181, 0.7005], ["Y", 0.4831, 0.042, 0.8623], ["O", 0.1621, 0.174, 0.9106], ["O", 0.8232, 0.6375, 0.6466], ["Y", 0.3624, 0.6201, 0.8681], ["O", 0.481, 0.4865, 0.6454], ["Y", 0.1212, 0.7436, 0.8688], ["O", 0.1586, 0.3246, 0.9621], ["O", 0.5274, 0.3911, 0.6998], ["Nb", 0.7044, 0.9419, 0.7402], ["O", 0.185, 0.4728, 0.7717], ["O", 0.4961, 0.5339, 0.7734], ["O", 0.3335, 0.1799, 0.6496], ["Y", 0.3039, 0.9692, 0.6757], ["O", 0.9213, 0.3467, 0.8046], ["O", 0.8523, 0.6161, 0.7722], ["Y", 0.7646, 0.977, 0.8705], ["O", 0.318, 0.7752, 0.697], ["Nb", 0.5866, 0.6945, 0.8072], ["Y", 0.9701, 0.1414, 0.9345], ["Nb", 0.1083, 0.4791, 0.811], ["O", 0.5903, 0.8235, 0.7768], ["O", 0.852, 0.42, 0.9082], ["Y", 0.9917, 0.0458, 0.7996], ["O", 0.3845, 0.4145, 0.881], ["Y", 0.6795, 0.1871, 0.9301], ["Y", 0.2033, 0.1802, 0.8633], ["O", 0.4871, 0.0764, 0.7895], ["Y", 0.3984, 0.813, 0.9346], ["O", 0.2006, 0.2039, 0.7029], ["O", 0.1136, 0.4959, 0.8537], ["Nb", 0.3223, 0.3578, 0.793], ["O", 0.3315, 0.1782, 0.9603], ["O", 0.6102, 0.0425, 0.7309], ["Y", 0.8034, 0.4441, 0.6759], ["Y", 0.5166, 0.8151, 0.6735], ["Nb", 0.3729, 0.3685, 0.6772], ["O", 0.8704, 0.5663, 0.8493], ["O", 0.2624, 0.7068, 0.8969], ["Y", 0.844, 0.3224, 0.8619], ["O", 0.992, 0.5326, 0.9636], ["O", 0.8259, 0.1557, 0.6456], ["O", 0.5177, 0.5224, 0.9631], ["Y", 0.3449, 0.3718, 0.934], ["O", 0.7017, 0.5673, 0.9129], ["O", 0.1739, 0.2158, 0.7649], ["Y", 0.0466, 0.7333, 0.7397], ["O", 0.0858, 0.5613, 0.726], ["O", 0.5145, 0.0173, 0.9626], ["O", 0.5097, 0.6795, 0.9122], ["O", 0.5538, 0.9855, 0.9015], ["Y", 0.9756, 0.1648, 0.6763], ["O", 0.6092, 0.2744, 0.8753], ["Y", 0.6137, 0.4709, 0.8685], ["O", 0.1685, 0.3389, 0.6486], ["O", 0.7119, 0.3269, 0.7476], ["O", 0.2481, 0.9989, 0.8806], ["O", 0.6881, 0.8201, 0.6468], ["Nb", 0.8816, 0.5637, 0.9344], ["O", 0.8305, 0.967, 0.7069], ["O", 0.6533, 0.319, 0.6453], ["O", 0.8563, 0.1794, 0.8983], ["Nb", 0.6767, 0.7183, 0.9331], ["O", 0.7011, 0.1067, 0.8454], ["Nb", 0.2179, 0.1017, 0.7359], ["O", 0.6601, 0.8294, 0.9648], ["O", 0.8262, 0.1716, 0.9634], ["O", 0.9964, 0.9982, 0.6473], ["O", 0.8333, 0.6255, 0.71], ["O", 0.8197, 0.6747, 0.9634], ["Y", 0.1631, 0.9758, 0.9308], ["O", 0.4256, 0.2647, 0.7578], ["O", 0.6604, 0.5661, 0.8218], ["O", 0.9892, 0.4952, 0.6464], ["Y", 0.1629, 0.5457, 0.6782], ["O", 0.3383, 0.6603, 0.6452], ["O", 0.2024, 0.8471, 0.9625], ["Y", 0.2559, 0.8839, 0.8001], ["O", 0.8139, 0.8846, 0.913], ["O", 0.8063, 0.8123, 0.8024], ["Nb", 0.5301, 0.1543, 0.7531], ["O", 0.9753, 0.0549, 0.8485], ["O", 0.4868, 0.981, 0.6483], ["Nb", 0.8829, 0.6719, 0.8131], ["O", 0.3254, 0.8279, 0.8406], ["O", 0.2706, 0.8012, 0.7594], ["O", 0.1443, 0.819, 0.6472], ["O", 0.8623, 0.0827, 0.764], ["O", 0.1186, 0.9556, 0.7674], ["O", 0.376, 0.0713, 0.7225], ["Y", 0.3359, 0.6629, 0.7406], ["O", 0.0485, 0.8481, 0.8254], ["O", 0.3284, 0.6448, 0.965], ["O", 0.0099, 0.9955, 0.9629]]}, "definitions": "The barrier for holes is the channel's valence edge less the insulator's, and that for electrons is the insulator's conduction edge less the channel's. By our own rule, the glass's valence edge passes over one filled level for every 20 anions, which in oxides usually puts it 0.2 to 0.7 eV under the highest, and with nitrogen can put it further. Its conduction edge passes over up to as many empty levels that are spread over fewer than ten atoms.", "run_times": ["r²SCAN and HSE06 on the channel's crystal (8 atoms): 8 s on 16 vCPUs (Intel Xeon).", "melt, quench and vibrations of the glass with PET-MAD, 6 runs (101 atoms): 1,978 to 2,831 s each on 4 vCPUs (AMD EPYC).", "r²SCAN relaxation of the glass in the DFT code, 6 runs (101 atoms): 98 to 548 s each on 16 vCPUs (AMD EPYC, Intel Xeon).", "levels of the glass in the DFT code, once with HSE06 and twice with dielectric-dependent PBE0, 6 runs (101 atoms): 215 to 420 s each on 16 vCPUs (AMD EPYC, Intel Xeon).", "melt and quench of the insulator on the channel with PET-MAD, 10 runs (275 atoms): 1,303 to 2,645 s each on 16 vCPUs (AMD EPYC).", "r²SCAN relaxation of the stack in the DFT code, 10 runs (371 atoms): 199 to 334 s each on 16 vCPUs (AMD EPYC, Intel Xeon)."]}